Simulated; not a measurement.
{"formula": "TiTaBi", "space_group": "P4/nmm", "property": "plasma frequency and Fermi velocity", "method": {"name": "r²SCAN+rVV10", "program": "The DFT code and BoltzTraP2 26.3.1", "known_error": "In our tests on 28 metals, its plasma frequencies missed the measured ones by 13% in the median and were mostly too high, most of all in the magnets Fe and FeSn, at 1.7 and 2.6 times the measured."}, "notes": ["BoltzTraP2 interpolated the bands from 1136 irreducible k-points. The sums over the Fermi surface are at 300 K, without spin–orbit coupling. The plasma frequency is Drude's, unscreened. All electrons are taken to have one mean free path λ, which isn't calculated. Correlations that make electrons heavier are left out."], "caution": "The crystal's structure or ground state is in some doubt; see the notes after the results.", "structure": {"origin_choice": 2, "cell": {"a": 3.394, "c": 11.442}, "sites": [["Ti", "2c", 0.25, 0.25, 0.1976], ["Ta", "2c", 0.25, 0.25, 0.9326], ["Bi", "2c", 0.25, 0.25, 0.6453]], "relaxed_in": "r²SCAN+rVV10", "starting_structure": "a calculated one from the Alexandria database"}, "values": {"plasma_frequency_eV": 4.66, "rms_fermi_velocity_1e5_m_per_s": 4.77, "resistivity_times_mean_free_path_1e-16_ohm_m2": 11.4, "lowest_plasma_frequency_eV": 1.26, "highest_plasma_frequency_eV": 5.64, "resistivity_times_mean_free_path_along_best_axis_1e-16_ohm_m2": 7.79, "resistivity_times_mean_free_path_along_worst_axis_1e-16_ohm_m2": 149}, "ground_state": {"method": "r²SCAN+rVV10", "program": "dft", "energy_above_hull_meV_per_atom": 51, "magnetic_order": "none"}, "notes_on_the_results": {"notes": ["The plasma frequency is 5.64 eV in the ab plane and 1.26 along c, with a root mean square of 4.66. On their own k-mesh, these sums have 0.80 states per eV and atom at the Fermi level.", "The resistivity times λ is 7.79 × 10⁻¹⁶ Ω m² in the ab plane and 149 along c, with a harmonic mean of 11.4.", "The remaining notes are on the crystal's structure and ground state.", "The crystal's relaxation moved far from the starting structure.", "The crystal's relaxation began in space group P2_1/m with 6 atoms in the primitive cell, and ended within 0.03 Å of the higher symmetry of space group P4/nmm."]}, "run_times": {"this_property": ["r²SCAN+rVV10 single point with band energies, 5 runs (6 atoms, 324 k-points): from 8 s (bands at 154 k-points) to 14 s (bands at 1,136 k-points) on 16 vCPUs (AMD EPYC), summing to 49 s.", "BoltzTraP2, band interpolation and Boltzmann transport, 3 runs (6 atoms, 8 bands): from 6 s (154 irreducible k-points) to 9 s (1,136 irreducible k-points) on 4 vCPUs (AMD EPYC), summing to 22 s.", "Together these used 15 vCPU-minutes."]}}